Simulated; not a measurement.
{"formula": "Zr5Cr", "space_group": "P4/mmm", "property": "altermagnetism and spin splitting", "method": {"name": "r²SCAN", "program": "dft", "known_error": "Its classing of a given order agreed with a second analysis for all 137 antiferromagnets in our tests, so it is as sure as the calculated order and structure."}, "notes": ["In the calculated order, spins are opposed in all of the Cr–Cr pairs at 3.32 Å and in none at 4.69 Å. The real crystal's pattern can be another.", "The remaining notes are on the crystal's structure and ground state.", "r²SCAN puts the magnetic metals Cr, Fe and Co too low in energy beside many of their compounds, so one that has been made can seem unstable, most of all where that element is among its competing phases.", "r²SCAN can give a metal moments that are too large, or that the real one lacks, and can choose the wrong order."], "values": {"is_altermagnet": false, "largest_spin_moment_within_a_sphere_μB": 3.65}, "structure": {"cell": {"a": 3.317, "c": 12.052}, "sites": [["Zr", "1a", 0, 0, 0], ["Zr", "2g", 0, 0, 0.3506], ["Zr", "2h", 0.5, 0.5, 0.1798], ["Cr", "1d", 0.5, 0.5, 0.5]], "relaxed_in": "r²SCAN", "starting_structure": "a calculated one from the Alexandria database"}, "ground_state": {"method": "r²SCAN", "program": "dft", "energy_above_hull_meV_per_atom": 105, "magnetic_order": "antiferromagnetic"}, "notes_on_the_results": {"notes": ["It isn't an altermagnet, since a translation takes one spin's atoms to the other's, which makes the two spins' bands the same at every k-point. None of the orders that were searched is one."]}}